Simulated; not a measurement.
{"material": "amorphous SiO₂/largely crystalline HfO₂ with an oxide layer of 50% Sc and 50% Ta, at 10.9×10¹⁴ cations/cm²", "family": "thinner and thicker dipole layers between amorphous silica and largely crystalline hafnia", "design": {"dopant": "Ta", "codopant": "Sc", "share": 50, "cations": 12}, "added_cations_1e14_per_cm2": {"Sc": 5.44, "Ta": 5.44}, "method": "Learned potentials made this structure. NEP89 quenched the two films, and PET-MAD relaxed them, and then, with every mass set to 25 u, melted the middle of the stack at 5000 K, held it at 3200 K for 4.5 ps, cooled it to 1400 K in 9 ps and then to 100 K, and relaxed it. r²SCAN at 500 eV (PAW, Γ point, dipole correction) then relaxed it for up to 12 steps, towards 0.12 eV/Å. Atoms tagged 0 stayed where the potentials put them, and those tagged 2 moved as one body. The undoped stacks' and crystalline oxides' values were calculated beforehand in the DFT code, with the same PAW files. A threshold shift is the vacuum step of a blank, which is the same stack with a layer of HfO₂, less this stack's. The blank's layer has as many cations as this one. What HSE06 adds to the blank is taken from a blank with eight. No cell was tested for whether bonds still join the silica to the hafnia.", "check_against_measurements": "At this dose the method failed its check. With La, Al and Y, mean shifts from the blank were 0.37 V off, where predicting no shift gives 0.29, though the three came out in the measured order. From the stack with no layer, which wasn't the check's zero, they were 0.20 V off. The measured values were interpolated or scaled from other doses, and the other elements and quantities are unchecked at this one. Measured with Sc alone, in other stacks: −0.05 V for a whole film of its oxide, with fixed charge taken out (Adachi et al., ECS Transactions 11(4), 157, 2007). Measured with Ta alone, in other stacks: about +0.1 V from a cap of unknown dose (Sato et al., VLSI Symposium 2008).", "limits": "There is no silicon channel, gate metal or fixed charge, and the layer was put at the interface by hand. The potentials have no explicit long-range electrostatics. PET-MAD's energies favour large dipoles more than r²SCAN's do, so it probably exaggerates differences between layers. The slab's free faces can set its gap. The melt's height is fixed by an assumed volume for each oxide, which the added thickness mostly repeats.", "note": "This is one small glass. Its step scatters from glass to glass by 0.6 to 1.2 V, depending on the layer, so only the mean of many is a prediction. A state's shares are as the DFT code divides it among the atoms, and another division would give other shares.", "zero_of_the_shifts": "The blank only adds HfO₂ to HfO₂, which should shift nothing, yet its vacuum step lies 0.41 ± 0.05 V from that of the stack with no layer, for an unknown cause. So the zero of these shifts is unsure by about that much, and those from the blank were mostly more negative than the measured ones. This layer's mean shift is negative from the blank and positive from the stack with no layer, so the calculation doesn't show which way it moves a threshold.", "threshold_shift_of_all_cells_V": {"mean": -0.111, "standard_error": 0.075, "cells": 128, "mean_from_the_stack_with_no_layer": 0.299}, "r2SCAN": {"vacuum_step_hafnia_less_silica_eV": -0.245, "slab_gap_eV": 3.052, "highest_filled_state_shares": {"O": 0.96, "Si": 0.0, "Hf": 0.04, "Sc": 0.0, "Ta": 0.0}, "lowest_empty_state_shares": {"O": 0.34, "Si": 0.01, "Hf": 0.02, "Sc": 0.15, "Ta": 0.48}, "threshold_shift_V": -1.587, "largest_force_left_eV_per_angstrom": 0.115, "dopants": {"Sc": {"effective_coordination_number": 5.02, "oxygen_bond_angstrom": 2.08, "share_of_its_oxygens_on_Si": 0.26, "share_of_its_oxygens_on_Hf": 0.48}, "Ta": {"effective_coordination_number": 5.12, "oxygen_bond_angstrom": 1.945, "share_of_its_oxygens_on_Si": 0.19, "share_of_its_oxygens_on_Hf": 0.44}}, "Si_O_Si_bridges": 44, "oxygens_on_one_Si": 8, "O_O_bonds": 0}, "structure_from_the_learned_potentials": {"cell_angstrom": [10.5, 10.5, 31.0], "elements": "O Si O Si O O O Si Si Si Si O O O O O O O Si O O O O O O O O Si Si O O O Si Si Si Si O O O O O Si O Si Si O O Si O O O Si Si Si O O Si O O O O O O O O O O Si Si O O Si O O O Hf Hf O O O O Hf Hf O O Hf O O O Hf Hf O Hf O O O O O O Hf Hf Hf O Hf Hf O O O O O O O O O Hf Hf Hf O O O O Hf Hf O O O Hf O O Hf O Hf Hf O Hf O O O O Hf O O O O Sc O O O Sc O O O O O Ta O O Sc O O O O O Ta O O O Sc O Ta Sc O O O O Ta Ta Ta Sc O", "tags": "000111001000100001110011001000101100001100001110000111111100111110111110122111221122221221111121112222111211111111122221222222111121212122122222111111111111111111111111111111111111", "positions_angstrom": [[5.39, 8.342, 6.013], [2.246, 3.444, 6.097], [2.34, 6.485, 8.081], [0.769, 9.053, 11.171], [9.075, 5.349, 10.811], [7.116, 8.783, 14.828], [1.194, 2.421, 5.379], [0.856, 8.887, 6.595], [7.871, 4.459, 10.245], [4.861, 2.137, 6.711], [2.404, 6.354, 6.452], [0.125, 1.775, 7.704], [2.166, 2.289, 12.44], [1.341, 10.381, 6.158], [5.27, 7.155, 8.328], [6.27, 3.005, 6.723], [5.158, 4.375, 8.572], [3.644, 3.443, 10.559], [1.023, 1.538, 11.606], [5.763, 4.761, 13.708], [3.773, 2.955, 5.804], [7.704, 4.504, 8.607], [5.666, 9.715, 12.895], [1.073, 5.193, 11.634], [3.962, 6.274, 6.083], [1.108, 8.76, 8.193], [2.021, 8.309, 10.387], [6.443, 4.4, 7.576], [5.823, 9.786, 6.626], [7.312, 9.922, 6.038], [9.869, 9.208, 10.39], [1.628, 7.661, 5.857], [6.48, 5.766, 12.653], [3.502, 3.162, 12.177], [0.986, 2.712, 8.684], [5.941, 8.342, 9.184], [6.418, 5.698, 6.584], [5.719, 9.681, 8.255], [8.184, 3.424, 14.325], [0.686, 8.14, 12.504], [4.353, 1.982, 8.262], [0.433, 1.247, 6.201], [5.031, 0.62, 6.153], [8.786, 10.09, 6.59], [2.038, 8.219, 13.4], [5.122, 8.504, 10.565], [5.328, 6.978, 12.662], [1.553, 7.498, 9.094], [9.752, 8.802, 6.327], [9.444, 0.815, 5.738], [1.853, 4.984, 5.762], [1.628, 5.23, 13.17], [0.094, 5.199, 10.332], [4.899, 8.514, 12.155], [9.282, 7.188, 18.725], [1.29, 10.461, 11.706], [7.251, 1.73, 11.033], [5.895, 2.203, 10.271], [0.121, 3.906, 9.331], [8.699, 10.322, 8.206], [7.537, 8.314, 9.523], [6.648, 5.092, 11.182], [10.123, 1.836, 12.416], [0.326, 6.571, 9.541], [1.279, 1.841, 10.025], [2.088, 3.343, 7.696], [9.772, 7.465, 14.747], [8.488, 9.652, 9.657], [4.751, 3.02, 9.449], [8.246, 2.932, 10.602], [9.046, 7.478, 21.936], [5.295, 6.881, 6.726], [5.891, 1.43, 19.386], [7.791, 0.543, 25.617], [7.463, 9.293, 23.804], [7.946, 5.772, 21.661], [7.241, 2.528, 20.646], [6.564, 7.477, 21.922], [10.232, 0.548, 25.566], [4.935, 9.299, 23.607], [8.805, 8.74, 16.653], [2.859, 0.016, 15.919], [1.101, 4.043, 24.092], [2.54, 4.041, 25.619], [4.982, 7.547, 25.566], [8.937, 5.793, 25.192], [4.221, 5.868, 20.759], [7.791, 4.043, 25.621], [2.214, 2.293, 23.804], [0.456, 2.155, 21.197], [7.948, 9.172, 21.679], [4.792, 2.516, 12.788], [8.642, 5.188, 18.548], [6.687, 0.521, 21.886], [2.541, 0.542, 25.618], [3.551, 0.578, 21.469], [0.791, 1.954, 19.289], [8.67, 0.878, 17.883], [7.463, 2.294, 23.805], [3.686, 5.792, 25.193], [3.687, 9.291, 25.192], [6.351, 4.044, 24.094], [1.488, 3.887, 21.611], [10.403, 7.474, 20.426], [2.367, 9.432, 21.518], [2.213, 9.293, 23.804], [4.296, 9.013, 15.241], [1.396, 9.019, 19.709], [6.69, 9.16, 20.099], [1.009, 0.406, 21.945], [9.304, 9.308, 20.24], [6.906, 4.019, 21.922], [5.511, 2.91, 16.62], [8.353, 5.703, 16.464], [5.172, 0.039, 20.62], [1.1, 0.543, 24.093], [8.937, 2.293, 25.194], [10.232, 4.048, 25.563], [10.186, 2.3, 23.608], [3.323, 9.555, 17.606], [7.792, 7.543, 25.618], [1.101, 7.543, 24.09], [8.936, 9.293, 25.193], [2.541, 7.541, 25.616], [10.185, 9.302, 23.607], [10.185, 5.802, 23.607], [5.493, 7.218, 19.969], [1.341, 7.686, 21.944], [9.548, 5.345, 20.459], [2.602, 4.987, 20.307], [2.213, 5.791, 23.804], [10.391, 1.779, 17.539], [6.351, 7.543, 24.092], [7.605, 3.448, 18.947], [6.35, 0.542, 24.092], [2.579, 1.978, 16.707], [7.464, 5.792, 23.806], [10.232, 7.548, 25.563], [3.976, 7.094, 18.241], [3.686, 2.292, 25.194], [4.936, 2.298, 23.61], [4.981, 4.047, 25.565], [4.982, 0.544, 25.564], [4.935, 5.801, 23.609], [8.157, 8.897, 18.529], [7.746, 0.273, 10.545], [9.533, 10.339, 14.425], [5.845, 6.714, 15.616], [4.364, 5.948, 14.55], [4.076, 8.758, 20.447], [7.312, 1.667, 12.662], [7.164, 1.165, 15.109], [1.154, 7.926, 16.905], [9.939, 3.854, 17.511], [3.749, 3.388, 17.048], [6.027, 10.161, 16.895], [3.356, 8.656, 12.596], [9.645, 4.263, 15.479], [0.78, 0.074, 16.617], [3.457, 4.784, 15.904], [1.558, 6.44, 19.407], [2.302, 6.656, 13.829], [9.029, 2.016, 21.033], [5.812, 10.202, 14.788], [3.346, 3.906, 18.798], [3.129, 4.552, 13.009], [7.767, 6.348, 13.447], [6.107, 2.778, 14.193], [4.393, 1.02, 14.954], [8.973, 1.636, 13.965], [5.16, 8.204, 16.949], [10.081, 2.228, 15.426], [7.05, 5.872, 19.886], [1.726, 9.253, 14.614], [0.601, 4.688, 14.23], [2.294, 8.046, 18.327], [7.898, 7.124, 15.203], [10.32, 9.082, 15.656], [6.794, 1.437, 17.453], [6.546, 7.685, 18.19]]}, "structure_after_r2SCAN": {"cell_angstrom": [10.5, 10.5, 31.0], "elements": "O Si O Si O O O Si Si Si Si O O O O O O O Si O O O O O O O O Si Si O O O Si Si Si Si O O O O O Si O Si Si O O Si O O O Si Si Si O O Si O O O O O O O O O O Si Si O O Si O O O Hf Hf O O O O Hf Hf O O Hf O O O Hf Hf O Hf O O O O O O Hf Hf Hf O Hf Hf O O O O O O O O O Hf Hf Hf O O O O Hf Hf O O O Hf O O Hf O Hf Hf O Hf O O O O Hf O O O O Sc O O O Sc O O O O O Ta O O Sc O O O O O Ta O O O Sc O Ta Sc O O O O Ta Ta Ta Sc O", "tags": "000111001000100001110011001000101100001100001110000111111100111110111110122111221122221221111121112222111211111111122221222222111121212122122222111111111111111111111111111111111111", "positions_angstrom": [[5.39, 8.342, 6.013], [2.246, 3.444, 6.097], [2.34, 6.485, 8.081], [0.802, 9.012, 11.152], [9.084, 5.311, 10.808], [7.156, 8.468, 14.725], [1.194, 2.421, 5.379], [0.856, 8.887, 6.595], [7.913, 4.39, 10.226], [4.861, 2.137, 6.711], [2.404, 6.354, 6.452], [0.125, 1.775, 7.704], [2.121, 2.256, 12.414], [1.341, 10.381, 6.158], [5.27, 7.155, 8.328], [6.27, 3.005, 6.723], [5.158, 4.375, 8.572], [3.674, 3.364, 10.565], [1.016, 1.459, 11.58], [5.78, 4.535, 13.626], [3.773, 2.955, 5.804], [7.704, 4.504, 8.607], [5.726, 9.545, 12.87], [1.116, 5.131, 11.602], [3.962, 6.274, 6.083], [1.108, 8.76, 8.193], [2.066, 8.303, 10.358], [6.443, 4.4, 7.576], [5.823, 9.786, 6.626], [7.312, 9.922, 6.038], [9.892, 9.19, 10.382], [1.628, 7.661, 5.857], [6.512, 5.576, 12.625], [3.519, 3.028, 12.17], [0.986, 2.712, 8.684], [5.941, 8.342, 9.184], [6.418, 5.698, 6.584], [5.719, 9.681, 8.255], [8.218, 3.151, 14.413], [0.723, 8.035, 12.435], [4.353, 1.982, 8.262], [0.433, 1.247, 6.201], [5.031, 0.62, 6.153], [8.786, 10.09, 6.59], [2.077, 8.026, 13.329], [5.132, 8.429, 10.558], [5.398, 6.813, 12.63], [1.553, 7.498, 9.094], [9.752, 8.802, 6.327], [9.444, 0.815, 5.738], [1.853, 4.984, 5.762], [1.663, 5.066, 13.134], [0.106, 5.19, 10.336], [4.953, 8.345, 12.148], [9.349, 6.792, 18.612], [1.366, 10.398, 11.689], [7.286, 1.686, 11.002], [5.94, 2.184, 10.241], [0.121, 3.906, 9.331], [8.699, 10.322, 8.206], [7.546, 8.291, 9.488], [6.657, 4.951, 11.134], [10.096, 1.655, 12.366], [0.33, 6.573, 9.557], [1.259, 1.804, 10.005], [2.088, 3.343, 7.696], [9.848, 7.189, 14.629], [8.506, 9.617, 9.646], [4.783, 3.004, 9.448], [8.309, 2.859, 10.547], [9.124, 7.042, 21.798], [5.295, 6.881, 6.726], [5.966, 1.017, 19.255], [7.872, 0.067, 25.468], [7.544, 8.817, 23.654], [8.035, 5.329, 21.544], [7.327, 2.074, 20.525], [6.64, 7.011, 21.777], [10.312, 0.072, 25.417], [5.015, 8.823, 23.458], [8.852, 8.38, 16.54], [2.914, -0.308, 15.901], [1.181, 3.567, 23.943], [2.621, 3.565, 25.47], [5.062, 7.071, 25.416], [9.017, 5.317, 25.043], [4.273, 5.444, 20.613], [7.872, 3.567, 25.472], [2.294, 1.817, 23.655], [0.542, 1.705, 21.123], [8.02, 8.725, 21.555], [4.737, 2.291, 12.82], [8.7, 4.791, 18.451], [6.765, 0.081, 21.731], [2.622, 0.066, 25.469], [3.652, 0.12, 21.337], [0.899, 1.569, 19.212], [8.787, 0.561, 17.756], [7.544, 1.818, 23.656], [3.766, 5.316, 25.044], [3.767, 8.815, 25.043], [6.431, 3.568, 23.944], [1.536, 3.461, 21.527], [10.483, 7.06, 20.3], [2.479, 8.969, 21.406], [2.294, 8.817, 23.655], [4.365, 8.673, 15.177], [1.479, 8.594, 19.599], [6.769, 8.712, 19.979], [1.108, -0.07, 21.8], [9.383, 8.9, 20.134], [7.006, 3.569, 21.772], [5.572, 2.616, 16.528], [8.454, 5.386, 16.383], [5.253, -0.401, 20.454], [1.18, 0.067, 23.944], [9.018, 1.817, 25.045], [10.312, 3.572, 25.413], [10.266, 1.824, 23.459], [3.401, 9.204, 17.56], [7.872, 7.067, 25.469], [1.181, 7.067, 23.941], [9.017, 8.817, 25.044], [2.621, 7.065, 25.467], [10.265, 8.826, 23.457], [10.265, 5.326, 23.458], [5.576, 6.766, 19.841], [1.445, 7.2, 21.79], [9.632, 4.915, 20.32], [2.641, 4.571, 20.218], [2.294, 5.315, 23.655], [10.515, 1.449, 17.464], [6.431, 7.067, 23.943], [7.66, 2.995, 18.792], [6.43, 0.066, 23.943], [2.588, 1.666, 16.622], [7.544, 5.316, 23.657], [10.312, 7.072, 25.414], [4.053, 6.704, 18.071], [3.766, 1.816, 25.045], [5.016, 1.822, 23.461], [5.062, 3.571, 25.416], [5.062, 0.068, 25.415], [5.015, 5.325, 23.459], [8.232, 8.497, 18.434], [7.74, 0.214, 10.533], [9.573, 10.07, 14.365], [5.944, 6.399, 15.54], [4.39, 5.716, 14.518], [4.16, 8.306, 20.291], [7.323, 1.607, 12.621], [7.222, 0.877, 15.024], [1.231, 7.602, 16.775], [10.033, 3.504, 17.442], [3.796, 3.059, 16.936], [6.139, 9.834, 16.839], [3.402, 8.45, 12.551], [9.745, 3.976, 15.444], [0.837, -0.271, 16.572], [3.505, 4.48, 15.817], [1.64, 6.018, 19.254], [2.292, 6.483, 13.808], [9.121, 1.571, 20.874], [5.881, 9.912, 14.786], [3.404, 3.535, 18.69], [3.188, 4.445, 12.962], [7.841, 6.061, 13.397], [6.138, 2.552, 14.169], [4.44, 0.702, 14.969], [9.005, 1.381, 13.952], [5.236, 7.886, 16.888], [10.199, 1.934, 15.326], [7.13, 5.423, 19.758], [1.776, 9.039, 14.55], [0.661, 4.438, 14.159], [2.366, 7.636, 18.211], [7.969, 6.836, 15.157], [10.375, 8.785, 15.558], [6.915, 1.178, 17.394], [6.642, 7.272, 18.06]]}, "run_times": ["melt and quench of 2 cells with the learned potential PET-MAD, 64 runs (180 atoms): 2,666 to 7,675 s each on 4 vCPUs (AMD EPYC, Intel Xeon).", "r²SCAN relaxation, 128 runs (180 atoms): 144 to 955 s each on 16 vCPUs (AMD EPYC, Intel Xeon).", "HSE06 single point, 4 runs (180 atoms): 532 to 933 s each on 16 vCPUs (AMD EPYC)."]}